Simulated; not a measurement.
{"formula": "TaWTeSe3", "space_group": "Pm", "property": "electric field gradients and quadrupole couplings", "method": {"name": "r²SCAN+rVV10", "program": "dft", "known_error": "In our tests on 74 crystals, none a known magnet or with a U, 83 quadrupole couplings lay typically 10% from the measured ones, but small ones can be far off, and in four salts with nearly degenerate d orbitals Fe's Mössbauer splittings were mostly 1.6 to 3 times too large."}, "notes": ["The gradients are for atoms at rest. Vzz is the tensor's principal value of largest size. A coupling is the size of eQVzz/h, for the isotope's tabulated quadrupole moment Q (Stone, IAEA, INDC(NDS)-0833, 2021). A site's number counts its element's sites in the structure's order.", "Spin–orbit coupling is left out, which can move the gradients at and beside Ta, W and Te. In our tests it moved some heavy elements' by next to nothing, and Bi's in Bi₂Se₃ by over half.", "We haven't compared a gradient at W with measurement, so the known error doesn't cover it.", "The gradients are those of the magnetic state, whose order, uneven filling of the orbitals or slight distortion can give a site a gradient or an asymmetry that the structure's symmetry forbids. Where it makes a site's atoms differ, the largest is given. An NQR line leaves out the hyperfine field of that order, which would split it.", "The remaining notes are on the crystal's structure and ground state.", "The ground state's two gaps alone don't show whether spin–orbit coupling has inverted the bands.", "With spin–orbit coupling a gap in r²SCAN+rVV10 is usually too narrow, unless the bands are inverted, so it needn't be nearer the real one than the gap without.", "r²SCAN+rVV10 can choose the wrong magnetic order, or give one to a crystal that really has none."], "caution": "The crystal's structure or ground state is in some doubt; see the notes after the results.", "structure": {"cell": {"a": 5.967, "b": 3.442, "c": 6.929, "beta": 106.43}, "sites": [["Ta", "1a", 0, 0, 0], ["W", "1b", 0.471, 0.5, 0.001], ["Te", "1a", 0.7391, 0, 0.2766], ["Se", "1a", 0.5726, 0, 0.7658], ["Se", "1b", 0.0696, 0.5, 0.7468], ["Se", "1b", 0.2362, 0.5, 0.2541]], "relaxed_in": "r²SCAN+rVV10", "starting_structure": "a calculated one, made by putting other elements into a structure from the Materials Project or the Crystallography Open Database and relaxing it with the learned potential PET-OMat"}, "values": {"sites": {"Ta": {"Vzz_1e21_V_per_m2": -16.7, "asymmetry": 0.16, "Vzz_axis": "at 48° to its shortest bond (to Se)", "isotope": "181Ta", "quadrupole_coupling_size_MHz": 1282, "highest_NQR_line_MHz": 274}, "W": {"Vzz_1e21_V_per_m2": -15.4, "asymmetry": 0.23}, "Te": {"Vzz_1e21_V_per_m2": -19.5, "asymmetry": 0.73}, "Se1": {"Vzz_1e21_V_per_m2": -9.73, "asymmetry": 0.5}, "Se2": {"Vzz_1e21_V_per_m2": 5.66, "asymmetry": 0.39}, "Se3": {"Vzz_1e21_V_per_m2": 8.32, "asymmetry": 0.7}}}, "ground_state": {"method": "r²SCAN+rVV10", "program": "dft", "energy_above_hull_meV_per_atom": 21, "magnetic_order": "antiferromagnetic"}, "notes_on_the_results": {"notes": ["By Löwdin's projections, Ta's d orbitals hold 3.97 electrons, and dxy + dx²−y² − (dxz + dyz)/2 − dz² is 0.00, with z along the axis of Vzz. These counts move charge from anions to cations, so they compare only between sites with like neighbours, and to about 0.03 electron. A positive imbalance makes Vzz more positive, but uneven p orbitals, which aren't counted, often outweigh it.", "The remaining notes are on the crystal's structure and ground state.", "In r²SCAN+rVV10, a gap as narrow as this crystal's is often half the real one, or less."]}, "run_times": {"this_property": ["r²SCAN+rVV10 single point with electric field gradients (12 atoms, 7×7×7 k-mesh, spin-polarised): 93 s on 16 vCPUs (AMD EPYC).", "r²SCAN+rVV10 single point (12 atoms, 7×7×7 k-mesh, spin-polarised): 2.1 min on 16 vCPUs (AMD EPYC).", "Together these used 58 vCPU-minutes."]}}